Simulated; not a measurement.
{"formula": "Rb6Au2Br3Cl", "space_group": "C2/m", "property": "band gap", "method": {"name": "HSE06, without phonons or spin–orbit coupling, but for the values that name the coupling", "program": "dft", "known_error": "In our tests on 150 semiconductors to which it gave 1 to 4 eV, HSE06 missed the measured gap by 0.3 eV on average, and was up to about 1 eV too narrow in ionic ones."}, "notes": ["HSE06's band edges were sought on its k-mesh, at points where the ground state's bands lie at or near their edges, and where its own levels pointed to a narrower gap. So a place that symmetry doesn't fix is usually taken from those bands, and is only rough.", "The change that spin–orbit coupling makes to the gap is from HSE06 made self-consistent with it.", "Coordinates of k are in the reciprocal axes of the conventional cell."], "values": {"band_gap_eV": 3.74, "gap_type": "indirect", "valence_top_at": "near k = (1, 0.42, −0.5)", "conduction_bottom_at": "zone-boundary point k = (1, 0, −0.5)", "least_direct_gap_eV": 3.91, "least_direct_gap_at": "near k = (0.42, 0.48, 0.4)", "band_gap_with_spin_orbit_eV": 3.71, "least_direct_gap_with_spin_orbit_eV": 3.85}, "structure": {"cell": {"a": 20.983, "b": 4.791, "c": 9.654, "beta": 103.57}, "sites": [["Rb", "4i", 0.1632, 0, 0.5833], ["Rb", "4i", 0.1657, 0, 0.0886], ["Rb", "4i", 0.4995, 0, 0.7406], ["Au", "4i", 0.3328, 0, 0.1626], ["Br", "2a", 0, 0, 0], ["Br", "4i", 0.3322, 0, 0.6619], ["Cl", "2c", 0, 0, 0.5]], "relaxed_in": "r²SCAN+rVV10", "starting_structure": "a calculated one from the Alexandria database"}, "ground_state": {"method": "r²SCAN+rVV10", "program": "dft", "energy_above_hull_meV_per_atom": 45, "band_gap_eV": 3.5, "band_gap_with_spin_orbit_eV": 3.45, "magnetic_order": "none"}, "run_times": {"this_property": ["HSE06 single point with band energies, 2 runs (12 atoms): 14 s (10 k-points, bands at 2 k-points) and 36 s (15 k-points, bands at 8 k-points) on 16 vCPUs (Intel Xeon).", "HSE06+SOC single point with band energies (12 atoms, 10 k-points, bands at 2 k-points): 2.7 min on 16 vCPUs (Intel Xeon).", "Together these used 56 vCPU-minutes."]}}